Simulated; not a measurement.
{"formula": "Ba3Rh(CN)3", "space_group": "P6_3/m", "property": "large polarons", "method": {"name": "r²SCAN, by Fröhlich's model and Feynman's solution of it, from the band masses, the Born charges and the vibrations at Γ", "program": "dft", "known_error": "In our tests on six simple semiconductors and halides, the electrons' coupling lay within 20% of the value that follows from measurements in five (listed by Devreese, arXiv:cond-mat/0004497) and was half of it in CuCl (whose measured phonon we took from memory), and holes, edges of d or f bands and compounds of Pb, Bi or Po weren't tested."}, "notes": ["Masses are in electron masses, at the polar phonons' energy from each band edge, and α is the Fröhlich coupling. The model leaves out short-range forces, which can trap a carrier whatever its α."], "caution": "Some of these results are doubtful; see the notes after them.", "structure": {"cell": {"a": 9.269, "c": 5.818}, "sites": [["Ba", "6h", 0.3755, 0.0688, 0.25], ["Rh", "2c", "1/3", "2/3", 0.25], ["C", "6h", 0.1458, 0.698, 0.25], ["N", "6h", 0.0286, 0.7244, 0.25]], "relaxed_in": "r²SCAN", "starting_structure": "a calculated one from the Materials Project"}, "values": {"electron_frohlich_coupling": 1.75, "electron_polaron_binding_meV": 56, "electron_polaron_mass_m_e": 1.0, "hole_frohlich_coupling": 2.61, "hole_polaron_binding_meV": 86, "hole_polaron_mass_m_e": 3.0, "mean_longitudinal_polar_phonon_meV": 32}, "ground_state": {"method": "r²SCAN", "program": "dft", "energy_above_hull_meV_per_atom": 0, "magnetic_order": "none"}, "notes_on_the_results": {"notes": ["ε∞ is 6.08 and ε₀ is 13.7, and 1/ε∞ − 1/ε₀, as a mean over directions, is 0.0918. The longitudinal polar modes that screen most lie between 17 and 69 meV. One mean stands for them only roughly.", "Electrons, at Γ: the conductivity mass is 0.72, and α uses ⟨√m⟩² = 0.75. Summed over the polar modes, α is 1.75, and with a mean phonon of 31 meV the length √(ħ/2mω) is 12.7 Å. The polaron is bound by 56.2 meV, and its mass is 1.0.", "Holes, at H: the conductivity mass is 1.7, and α uses ⟨√m⟩² = 1.7, over 2 bands. Summed over the polar modes, α is 2.61, and with a mean phonon of 32 meV the length √(ħ/2mω) is 8.4 Å. The polaron is bound by 85.7 meV, and its mass is 3.0. With the band's anisotropy, the coupling is taken to add to the polaron's mass as α = 2.89 would in a round band. The bands' mixing, which is left out, would make the polaron heavier. By direction and band, the masses run from about 0.81 to 4.2 or more, so one mass stands for them only roughly.", "With so narrow a calculated gap, ε∞ and a light band's mass can be far off, and the polarons' values with them.", "The remaining notes are on the crystal's structure and ground state.", "At its size, the gap in r²SCAN is typically 20 to 40% too narrow, by our tests, and can be under half the real one."]}, "run_times": {"this_property": ["r²SCAN DFPT Γ-point phonons, permittivity and Born charges with their ground state (20 atoms, 96 k-points, further k-points of its own for the field's response): 1.8 min on 16 vCPUs (AMD EPYC).", "r²SCAN single point with band energies, 2 runs (20 atoms, 96 k-points): 19 s (bands at 49 k-points) and 21 s (bands at 71 k-points) on 16 vCPUs (AMD EPYC).", "r²SCAN single point with band energies (20 atoms, 96 k-points, bands at 1 k-point): 21 s on 4 vCPUs (AMD EPYC).", "Together these used 40 vCPU-minutes."]}}